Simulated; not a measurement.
{"series": "added HX (6.6 per nm², or 8/5 for each (1×1) cell of the unreconstructed face), on a rearranged form of hydroxylated α-Al₂O₃(1-102), with terminal OH and bridging OH", "what_changes": "the halogen X", "about": "These values are gathered from the members' own records, and the series may have further members that aren't given here. A pair of members is compared in the methods that have both. The methods disagree on it if two put it in opposite orders, each by more than any stated margin, and it's otherwise too close to tell if one is within that margin. Signs are counted likewise. A percentage is null where the mean size is within the margin. Agreement between methods doesn't show that they're right.", "quantities": [{"quantity": "the mean energy of HX(g) → HX(surface, split or whole), in eV", "methods_and_checks": ["r²SCAN+rVV10, on the lowest structures that a search on learned potentials and DFT's relaxations found. A mean or a change counts from the starting surface. RPBE, rev-vdW-DF2 and HSE06 are single points on the r²SCAN+rVV10 structures and lattice, and of those only rev-vdW-DF2 has dispersion. The cell keeps the untreated lattice, so a modified layer can be strained. Energies have no zero-point, thermal or spin–orbit terms, and none is a barrier. These values haven't been checked against measurements. The starting surface is a rearranged form, which a search with nothing added found below the surface as it was first made."], "members": [{"member": "F", "note": "The added atoms lie on the surface, and break none of its back bonds. Still whole: 0 of the 8 HF. Formed, and still on the surface: 3 H₂O.", "r²SCAN+rVV10": -1.94, "RPBE": -1.3, "rev-vdW-DF2": -1.72, "HSE06": -1.65}, {"member": "Cl", "note": "Back bonds broken in the cell: 5. Added atoms that lie beneath a neighbour, other than H on N, O or a halogen: 0. Atoms other than H, N, O, S and halogens that lie over 1.2 Å from the starting places that they best match: 1 Al (up to 4.5 Å; 1 lifted by over 1.5 Å, and at most 3.0). Still whole: 1 of the 8 HCl. New bonds to the starting surface's terminal groups aren't counted, though those can take part.", "r²SCAN+rVV10": -1.46, "RPBE": -0.77, "rev-vdW-DF2": -1.28, "HSE06": -1.16}], "agreement": {"margin": 0.03, "all methods": {"on_each_member's_sign": {"agree": 2, "disagree": 0}, "on_each_pair's_order": {"agree": 1, "disagree": 0}}, "RPBE against r²SCAN+rVV10": {"on_each_member's_sign": {"agree": 2, "disagree": 0}, "on_each_pair's_order": {"agree": 1, "disagree": 0}, "mean_difference": 0.665, "mean_absolute_difference_as_percent_of_the_mean_size": 39.1, "mean_absolute_difference_in_changes_between_members_as_percent_of_their_mean_size": 10.4}, "rev-vdW-DF2 against r²SCAN+rVV10": {"on_each_member's_sign": {"agree": 2, "disagree": 0}, "on_each_pair's_order": {"agree": 1, "disagree": 0}, "mean_difference": 0.2, "mean_absolute_difference_as_percent_of_the_mean_size": 11.8, "mean_absolute_difference_in_changes_between_members_as_percent_of_their_mean_size": 8.3}, "HSE06 against r²SCAN+rVV10": {"on_each_member's_sign": {"agree": 2, "disagree": 0}, "on_each_pair's_order": {"agree": 1, "disagree": 0}, "mean_difference": 0.295, "mean_absolute_difference_as_percent_of_the_mean_size": 17.4, "mean_absolute_difference_in_changes_between_members_as_percent_of_their_mean_size": 2.1}}}, {"quantity": "the rise of the vacuum level over the slab's inside, in eV", "methods_and_checks": [{"for": ["F"], "about": "r²SCAN+rVV10, on the lowest structures that a search on learned potentials and DFT's relaxations found. A mean or a change counts from the starting surface. RPBE, rev-vdW-DF2 and HSE06 are single points on the r²SCAN+rVV10 structures and lattice, and of those only rev-vdW-DF2 has dispersion. The cell keeps the untreated lattice, so a modified layer can be strained. Energies have no zero-point, thermal or spin–orbit terms, and none is a barrier. These values haven't been checked against measurements. The starting surface is a rearranged form, which a search with nothing added found below the surface as it was first made."}, {"for": ["Cl"], "about": "r²SCAN+rVV10, on the lowest structures that a search on learned potentials and DFT's relaxations found. A mean or a change counts from the starting surface. RPBE, rev-vdW-DF2 and HSE06 are single points on the r²SCAN+rVV10 structures and lattice, and of those only rev-vdW-DF2 has dispersion. The cell keeps the untreated lattice, so a modified layer can be strained. Energies have no zero-point, thermal or spin–orbit terms, and none is a barrier. These values haven't been checked against measurements. The starting surface is a rearranged form, which a search with nothing added found below the surface as it was first made. A rebuilt layer's shift of levels depends on the structure that its search ended in, which all the methods share. In 76 such layers a second search moved it by a mean 22% (0.24 eV) in r²SCAN+rVV10, and by up to 2 eV, with a change of sign. It moved 78 plain overlayers' shifts by a mean 4%, and seven of those by 0.05 to 0.5 eV."}], "members": [{"member": "F", "r²SCAN+rVV10": 0.93, "RPBE": 0.92, "rev-vdW-DF2": 0.86, "HSE06": 1.01}, {"member": "Cl", "r²SCAN+rVV10": 1.93, "RPBE": 1.93, "rev-vdW-DF2": 1.81, "HSE06": 2.0}], "agreement": {"margin": 0.03, "all methods": {"on_each_member's_sign": {"agree": 2, "disagree": 0}, "on_each_pair's_order": {"agree": 1, "disagree": 0}}, "RPBE against r²SCAN+rVV10": {"on_each_member's_sign": {"agree": 2, "disagree": 0}, "on_each_pair's_order": {"agree": 1, "disagree": 0}, "mean_difference": -0.005, "mean_absolute_difference_as_percent_of_the_mean_size": 0.3, "mean_absolute_difference_in_changes_between_members_as_percent_of_their_mean_size": 1.0}, "rev-vdW-DF2 against r²SCAN+rVV10": {"on_each_member's_sign": {"agree": 2, "disagree": 0}, "on_each_pair's_order": {"agree": 1, "disagree": 0}, "mean_difference": -0.095, "mean_absolute_difference_as_percent_of_the_mean_size": 6.6, "mean_absolute_difference_in_changes_between_members_as_percent_of_their_mean_size": 5.0}, "HSE06 against r²SCAN+rVV10": {"on_each_member's_sign": {"agree": 2, "disagree": 0}, "on_each_pair's_order": {"agree": 1, "disagree": 0}, "mean_difference": 0.075, "mean_absolute_difference_as_percent_of_the_mean_size": 5.2, "mean_absolute_difference_in_changes_between_members_as_percent_of_their_mean_size": 1.0}}}, {"quantity": "the energy to take off AlX₃(g), in eV", "methods_and_checks": ["r²SCAN+rVV10. Each value is one local removal from the lowest structure that a search found, with ligands from within 5 Å. What stays behind was only relaxed, so a value is an upper bound, and can jump by several eV between members with the atom that was within reach and how well its hole heals. All the methods share those structures, so their agreement doesn't make such a jump a trend in etching. None has been checked against a measurement. RPBE, rev-vdW-DF2 and HSE06 are single points on the r²SCAN+rVV10 structures and lattice, and of those only rev-vdW-DF2 has dispersion. The cell keeps the untreated lattice, so a modified layer can be strained. Energies have no zero-point, thermal or spin–orbit terms, and none is a barrier."], "members": [{"member": "F", "note": "Bonds cut: 5 Al–O and 2 Al–F. It had 1 of its 3 ligands, and took 2 from other atoms.", "r²SCAN+rVV10": 4.3, "RPBE": 2.64, "rev-vdW-DF2": 3.78, "HSE06": 3.57}, {"member": "Cl", "note": "Bonds cut: 5 Al–O, 1 Al–Cl and 1 Cl–H. It had 1 of its 3 ligands, and took 2 from other atoms. With the rest in its lowest known form it would be 2.60 eV in r²SCAN+rVV10.", "r²SCAN+rVV10": 3.66, "RPBE": 1.47, "rev-vdW-DF2": 3.38, "HSE06": 2.55}], "agreement": {"margin": 0.03, "all methods": {"on_each_member's_sign": {"agree": 2, "disagree": 0}, "on_each_pair's_order": {"agree": 1, "disagree": 0}}, "RPBE against r²SCAN+rVV10": {"on_each_member's_sign": {"agree": 2, "disagree": 0}, "on_each_pair's_order": {"agree": 1, "disagree": 0}, "mean_difference": -1.93, "mean_absolute_difference_as_percent_of_the_mean_size": 48.4, "mean_absolute_difference_in_changes_between_members_as_percent_of_their_mean_size": 82.8}, "rev-vdW-DF2 against r²SCAN+rVV10": {"on_each_member's_sign": {"agree": 2, "disagree": 0}, "on_each_pair's_order": {"agree": 1, "disagree": 0}, "mean_difference": -0.4, "mean_absolute_difference_as_percent_of_the_mean_size": 10.1, "mean_absolute_difference_in_changes_between_members_as_percent_of_their_mean_size": 37.5}, "HSE06 against r²SCAN+rVV10": {"on_each_member's_sign": {"agree": 2, "disagree": 0}, "on_each_pair's_order": {"agree": 1, "disagree": 0}, "mean_difference": -0.92, "mean_absolute_difference_as_percent_of_the_mean_size": 23.1, "mean_absolute_difference_in_changes_between_members_as_percent_of_their_mean_size": 59.4}}}, {"quantity": "the energy to take off H₂O(g), in eV", "methods_and_checks": ["r²SCAN+rVV10. Each value is one local removal from the lowest structure that a search found, with ligands from within 5 Å. What stays behind was only relaxed, so a value is an upper bound, and can jump by several eV between members with the atom that was within reach and how well its hole heals. All the methods share those structures, so their agreement doesn't make such a jump a trend in etching. None has been checked against a measurement. RPBE, rev-vdW-DF2 and HSE06 are single points on the r²SCAN+rVV10 structures and lattice, and of those only rev-vdW-DF2 has dispersion. The cell keeps the untreated lattice, so a modified layer can be strained. Energies have no zero-point, thermal or spin–orbit terms, and none is a barrier."], "members": [{"member": "F", "note": "Bonds cut: none. It had 2 of its 2 ligands already.", "r²SCAN+rVV10": 0.72, "RPBE": 0.18, "rev-vdW-DF2": 0.62, "HSE06": 0.47}, {"member": "Cl", "note": "Bonds cut: 1 Al–O. It had 2 of its 2 ligands already. With the rest in its lowest known form it would be 1.22 eV in r²SCAN+rVV10.", "r²SCAN+rVV10": 1.88, "RPBE": 1.33, "rev-vdW-DF2": 1.7, "HSE06": 1.68}], "agreement": {"margin": 0.03, "all methods": {"on_each_member's_sign": {"agree": 2, "disagree": 0}, "on_each_pair's_order": {"agree": 1, "disagree": 0}}, "RPBE against r²SCAN+rVV10": {"on_each_member's_sign": {"agree": 2, "disagree": 0}, "on_each_pair's_order": {"agree": 1, "disagree": 0}, "mean_difference": -0.545, "mean_absolute_difference_as_percent_of_the_mean_size": 41.9, "mean_absolute_difference_in_changes_between_members_as_percent_of_their_mean_size": 0.9}, "rev-vdW-DF2 against r²SCAN+rVV10": {"on_each_member's_sign": {"agree": 2, "disagree": 0}, "on_each_pair's_order": {"agree": 1, "disagree": 0}, "mean_difference": -0.14, "mean_absolute_difference_as_percent_of_the_mean_size": 10.8, "mean_absolute_difference_in_changes_between_members_as_percent_of_their_mean_size": 6.9}, "HSE06 against r²SCAN+rVV10": {"on_each_member's_sign": {"agree": 2, "disagree": 0}, "on_each_pair's_order": {"agree": 1, "disagree": 0}, "mean_difference": -0.225, "mean_absolute_difference_as_percent_of_the_mean_size": 17.3, "mean_absolute_difference_in_changes_between_members_as_percent_of_their_mean_size": 4.3}}}]}